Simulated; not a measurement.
{"formula": "Cs2NaCaBr5", "space_group": "Cmc2_1", "property": "spin–orbit splittings at the band edges", "method": {"name": "r²SCAN with spin–orbit coupling", "program": "dft", "known_error": "In our tests on 11 semiconductors with no atom heavier than tellurium, r²SCAN's split-off energies were typically 5% under the measured ones (in Carrier and Wei, arXiv:cond-mat/0403409), while its gaps are usually too narrow, and its spin splittings have had only one test against measurement (Sakano et al., arXiv:1205.3005)."}, "notes": ["The bands, and so the gap, were made self-consistent with spin–orbit coupling, with no atom moved.", "The remaining notes are on the crystal's structure and ground state.", "The gap of a halide in r²SCAN+rVV10 is typically 25 to 35% too narrow, by our tests."], "caution": "Some of these results are doubtful; see the notes after them.", "structure": {"cell": {"a": 4.499, "b": 19.505, "c": 14.817}, "sites": [["Cs", "4a", 0, 0.1074, 0], ["Cs", "4a", 0, 0.1399, 0.3912], ["Na", "4a", 0, 0.4875, 0.2234], ["Ca", "4a", 0, 0.2061, 0.6803], ["Br", "4a", 0, 0.0619, 0.6339], ["Br", "4a", 0, 0.2828, 0.053], ["Br", "4a", 0, 0.3143, 0.3075], ["Br", "4a", 0, 0.3551, 0.6933], ["Br", "4a", 0, 0.4937, 0.9062]], "relaxed_in": "r²SCAN+rVV10", "starting_structure": "a calculated one from the Alexandria database"}, "values": {"r²SCAN_gap_without_the_coupling_eV": 4.81, "r²SCAN_gap_with_the_coupling_eV": 4.67, "valence_top_at": "Γ", "conduction_bottom_at": "Γ", "valence_spin_splitting_meV": 0, "valence_spin_splitting_coefficient_α_eV_Å": "under 0.05", "conduction_spin_splitting_meV": 0, "conduction_spin_splitting_coefficient_α_eV_Å": "under 0.05"}, "ground_state": {"method": "r²SCAN+rVV10", "program": "dft", "energy_above_hull_meV_per_atom": 47, "magnetic_order": "none"}, "notes_on_the_results": {"notes": ["Without the coupling, the valence edge at Γ has three levels within 30 meV. With it, the second pair of levels there lies 30 meV lower than the first, and the third 87 meV lower. The closest fit to one threefold level has a split-off energy of 69 meV. That doesn't count as a value, since without the coupling another level lies only 34 meV beyond them, and may be among those pairs.", "Without the coupling, the conduction edge isn't a threefold level that lies clear of the other bands, so it gets no split-off energy.", "Spins at the valence edge: the band's two branches lie within 1 meV of each other. Near Γ they have no splitting that is linear in k, or one with a coefficient under 0.05 eV Å. The fit gives about 0.023, which is too small to be resolved here.", "Spins at the conduction edge: the band's two branches lie within 1 meV of each other. Near Γ they have no splitting that is linear in k, or one with a coefficient under 0.05 eV Å.", "The remaining notes are on the crystal's structure and ground state.", "The crystal's relaxation moved far from the starting structure."]}, "run_times": {"this_property": ["r²SCAN single point (18 atoms, 20 k-points): 26 s on 4 vCPUs (Intel Xeon).", "r²SCAN single point (18 atoms, 80 k-points): 10 s on 16 vCPUs (Intel Xeon).", "r²SCAN single point with band energies (18 atoms, 20 k-points, bands at 28 k-points): 9 s on 16 vCPUs (AMD EPYC).", "r²SCAN single point with band energies (18 atoms, 20 k-points, bands at 4 k-points): 17 s on 4 vCPUs (AMD EPYC).", "r²SCAN+SOC single point with band energies (18 atoms, 20 k-points, with a search for the band edges over many further k-points): 2.6 min on 16 vCPUs (Intel Xeon).", "Together these used 50 vCPU-minutes."]}}